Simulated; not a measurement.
{"material": "amorphous SiO₂/largely crystalline HfO₂ with an oxide layer of 75% Mo and 25% Ta", "family": "dipole layers between amorphous silica and largely crystalline hafnia", "design": {"dopant": "Ta", "codopant": "Mo", "share": 75}, "added_cations_1e14_per_cm2": {"Mo": 5.44, "Ta": 1.81}, "method": "Learned potentials made this structure. NEP89 quenched the two films, and PET-MAD relaxed them, and then, with every mass set to 25 u, melted the middle of the stack at 5000 K, held it at 3200 K for 4.5 ps, cooled it to 1400 K in 9 ps and then to 100 K, and relaxed it. r²SCAN at 500 eV (PAW, Γ point, dipole correction) then relaxed it for up to 12 steps, towards 0.12 eV/Å. Atoms tagged 0 stayed where the potentials put them, and those tagged 2 moved as one body. The undoped stacks' and crystalline oxides' values were calculated beforehand in the DFT code, with the same PAW files. A threshold shift is the vacuum step of a blank, which is the same stack with a layer of HfO₂, less this stack's.", "check_against_measurements": "This method missed its check: for six elements, differences between mean shifts were 0.32 V off, where 0.25 was allowed and predicting no change gives 0.44. That supports a large change's direction, and not its size. The other quantities are unchecked. No measured shift was compared for Mo.", "limits": "There is no silicon channel, gate metal or fixed charge, and the layer was put at the interface by hand. The potentials have no explicit long-range electrostatics. PET-MAD's energies favour large dipoles more than r²SCAN's do, so it probably exaggerates differences between layers. The slab's free faces can set its gap. The melt's height is fixed by an assumed volume for each oxide, which the added thickness mostly repeats.", "note": "This is one small glass. Its step scatters from glass to glass by 0.6 to 1.2 V, depending on the layer, so only the mean of many is a prediction. A state's shares are as the DFT code divides it among the atoms, and another division would give other shares.", "zero_of_the_shifts": "The blank only adds HfO₂ to HfO₂, which should shift nothing, yet its vacuum step lies 0.26 ± 0.05 V from that of the stack with no layer, for an unknown cause. So the zero of these shifts is unsure by about that much, and those from the blank were mostly more negative than the measured ones.", "threshold_shift_of_all_cells_V": {"mean": -0.42, "standard_error": 0.08, "cells": 127, "mean_from_the_stack_with_no_layer": -0.156}, "r2SCAN": {"vacuum_step_hafnia_less_silica_eV": -2.604, "slab_gap_eV": 1.589, "highest_filled_state_shares": {"O": 0.96, "Si": 0.04, "Hf": 0.01, "Ta": 0.0, "Mo": 0.0}, "lowest_empty_state_shares": {"O": 0.41, "Si": 0.0, "Hf": 0.02, "Ta": 0.01, "Mo": 0.57}, "threshold_shift_V": 1.635, "largest_force_left_eV_per_angstrom": 0.422, "dopants": {"Mo": {"effective_coordination_number": 4.35, "oxygen_bond_angstrom": 1.803, "share_of_its_oxygens_on_Si": 0.0, "share_of_its_oxygens_on_Hf": 0.43}, "Ta": {"effective_coordination_number": 5.2, "oxygen_bond_angstrom": 1.951, "share_of_its_oxygens_on_Si": 0.0, "share_of_its_oxygens_on_Hf": 0.64}}, "Si_O_Si_bridges": 47, "oxygens_on_one_Si": 2, "O_O_bonds": 0}, "structure_from_the_learned_potentials": {"cell_angstrom": [10.5, 10.5, 31.0], "elements": "O O O Si O O Si O O Si Si Si O O Si Si O Si O Si O Si Si Si O O Si O Si O O O Si Si O O Si O O Si O O Si O O O O O O O O O O Si O Si Si O O Si O O O O O O O O Si O O O O Hf Hf O O O O O O O O Hf Hf O O Hf O O O Hf O O O O Hf Hf O O O O Hf O Hf O O O Hf O Hf Hf O O O O O Hf Hf Hf O O O Hf Hf O O Hf O Hf O O O Hf O Hf O O O O Hf O Hf O O O O Ta O O O O Mo Mo O O O Mo Mo O O O Mo O O O O O O O O O Mo Ta O", "tags": "0110111100111100010000100000110111010111101111010000110011100111100010102121122122212112121111111122221112222122121112211221221112222211211222111111111111111111111111111111111", "positions_angstrom": [[9.99, 1.163, 5.588], [6.656, 1.384, 10.864], [4.317, 9.174, 13.165], [6.334, 0.602, 7.378], [10.157, 8.276, 9.541], [7.673, 5.402, 12.585], [8.183, 3.97, 12.065], [0.466, 9.4, 11.631], [8.33, 4.993, 8.081], [7.31, 4.896, 9.345], [0.039, 1.556, 9.396], [4.256, 8.519, 10.079], [8.292, 9.665, 10.916], [0.585, 2.58, 10.461], [10.016, 8.405, 7.969], [2.273, 7.023, 7.198], [2.165, 5.665, 6.3], [7.611, 6.761, 11.718], [5.89, 4.426, 8.664], [10.462, 2.546, 6.377], [2.137, 4.033, 8.37], [7.879, 7.685, 6.155], [3.514, 4.088, 12.09], [8.198, 4.75, 6.464], [9.816, 9.944, 7.468], [5.176, 10.099, 6.826], [4.969, 8.501, 7.048], [7.59, 0.715, 6.36], [5.978, 2.165, 12.094], [7.203, 6.314, 10.176], [8.616, 7.689, 7.592], [4.819, 3.2, 11.658], [0.651, 3.829, 11.426], [9.624, 8.726, 10.999], [2.608, 6.528, 8.723], [7.881, 3.859, 10.454], [9.007, 10.452, 6.143], [10.228, 3.284, 17.659], [3.406, 4.944, 10.686], [7.706, 0.447, 10.117], [2.703, 0.308, 11.775], [3.49, 7.952, 6.604], [4.994, 7.752, 12.772], [9.1, 7.417, 11.77], [9.017, 1.282, 9.773], [5.124, 1.05, 12.9], [8.546, 9.016, 5.391], [9.785, 3.89, 12.296], [6.987, 0.029, 8.743], [0.841, 7.789, 7.247], [8.214, 6.169, 5.621], [1.482, 3.083, 6.017], [4.404, 7.39, 11.258], [4.25, 10.413, 12.151], [6.249, 7.796, 6.31], [5.566, 3.624, 7.265], [2.267, 5.17, 9.564], [6.591, 7.769, 12.445], [1.07, 0.317, 9.524], [2.477, 4.132, 6.785], [10.492, 2.224, 7.96], [7.255, 2.869, 12.832], [4.904, 9.884, 10.733], [2.658, 8.882, 9.979], [8.72, 3.738, 20.626], [5.664, 2.043, 7.578], [4.088, 3.887, 6.637], [4.992, 8.235, 8.637], [1.73, 9.979, 10.748], [6.736, 4.058, 6.217], [0.881, 5.136, 10.448], [9.41, 3.754, 6.034], [3.552, 0.348, 23.595], [1.503, 0.457, 21.143], [2.14, 5.605, 24.08], [3.212, 3.418, 19.426], [0.118, 9.18, 17.709], [8.761, 2.107, 25.56], [8.762, 9.102, 25.561], [6.371, 10.381, 20.154], [1.025, 0.356, 23.795], [6.276, 3.857, 23.795], [0.703, 9.106, 25.607], [3.794, 5.644, 15.281], [10.056, 0.355, 25.187], [9.449, 0.721, 16.797], [9.87, 5.741, 17.12], [2.141, 9.105, 24.08], [6.352, 7.62, 20.384], [8.762, 5.607, 25.562], [1.915, 9.146, 21.979], [3.413, 3.98, 21.312], [2.003, 2.424, 21.918], [7.782, 4.526, 17.589], [5.012, 5.195, 21.696], [0.504, 4.43, 19.926], [4.83, 7.258, 21.75], [5.981, 3.386, 17.552], [8.804, 7.35, 23.602], [3.511, 9.103, 25.553], [8.804, 0.351, 23.604], [0.702, 2.106, 25.608], [1.556, 7.638, 20.59], [6.172, 3.826, 19.478], [6.608, 3.845, 21.326], [6.277, 0.358, 23.794], [3.551, 3.852, 23.597], [1.023, 3.855, 23.792], [4.804, 7.355, 25.182], [1.887, 5.201, 21.987], [7.392, 9.106, 24.088], [2.139, 2.106, 24.079], [1.057, 7.595, 15.592], [5.95, 2.106, 25.608], [4.896, 2.6, 21.704], [8.35, 8.757, 19.293], [1.137, 1.239, 19.166], [4.804, 0.354, 25.18], [10.056, 3.855, 25.186], [5.08, 0.554, 21.63], [7.929, 9.15, 21.992], [1.026, 7.355, 23.794], [6.277, 7.357, 23.796], [0.141, 3.692, 21.733], [4.804, 3.855, 25.181], [5.951, 5.605, 25.609], [2.937, 10.089, 17.096], [3.192, 1.695, 18.541], [2.226, 2.269, 16.804], [7.391, 2.106, 24.086], [3.509, 2.104, 25.55], [3.511, 5.607, 25.552], [0.704, 5.604, 25.606], [10.056, 7.354, 25.186], [7.259, 1.886, 21.961], [8.449, 7.286, 21.234], [3.553, 7.351, 23.595], [7.188, 5.981, 15.363], [4.951, 9.174, 22.138], [8.801, 3.854, 23.604], [7.391, 5.606, 24.088], [5.951, 9.108, 25.608], [8.604, 0.471, 21.352], [10.344, 7.013, 21.285], [3.394, 6.968, 20.51], [7.698, 10.432, 14.66], [4.994, 1.718, 17.902], [10.125, 0.269, 18.627], [10.226, 1.709, 21.696], [2.082, 9.211, 19.431], [8.728, 6.22, 19.403], [0.25, 2.874, 14.912], [3.116, 8.598, 17.929], [7.737, 0.552, 16.214], [4.881, 4.574, 16.489], [6.856, 9.951, 17.383], [3.784, 4.628, 13.577], [0.975, 3.446, 16.312], [7.818, 6.334, 16.866], [1.427, 7.113, 18.398], [3.466, 0.692, 20.428], [3.507, 7.325, 16.739], [6.632, 8.918, 19.037], [8.633, 1.085, 19.371], [1.982, 3.537, 12.295], [6.571, 7.287, 17.739], [4.692, 8.853, 18.714], [10.282, 9.958, 20.468], [4.7, 6.918, 14.093], [8.859, 7.851, 16.498], [7.053, 2.188, 16.215], [1.908, 4.947, 15.922], [0.187, 7.449, 17.017], [9.351, 4.52, 18.999], [7.518, 5.659, 22.003]]}, "structure_after_r2SCAN": {"cell_angstrom": [10.5, 10.5, 31.0], "elements": "O O O Si O O Si O O Si Si Si O O Si Si O Si O Si O Si Si Si O O Si O Si O O O Si Si O O Si O O Si O O Si O O O O O O O O O O Si O Si Si O O Si O O O O O O O O Si O O O O Hf Hf O O O O O O O O Hf Hf O O Hf O O O Hf O O O O Hf Hf O O O O Hf O Hf O O O Hf O Hf Hf O O O O O Hf Hf Hf O O O Hf Hf O O Hf O Hf O O O Hf O Hf O O O O Hf O Hf O O O O Ta O O O O Mo Mo O O O Mo Mo O O O Mo O O O O O O O O O Mo Ta O", "tags": "0110111100111100010000100000110111010111101111010000110011100111100010102121122122212112121111111122221112222122121112211221221112222211211222111111111111111111111111111111111", "positions_angstrom": [[9.99, 1.163, 5.588], [6.795, 1.243, 10.956], [4.398, 9.065, 13.212], [6.334, 0.602, 7.378], [10.234, 8.24, 9.528], [7.647, 5.403, 12.494], [8.16, 3.956, 12.03], [0.503, 9.382, 11.632], [8.33, 4.993, 8.081], [7.31, 4.896, 9.345], [0.101, 1.55, 9.393], [4.293, 8.488, 10.092], [8.336, 9.543, 10.843], [0.616, 2.596, 10.459], [10.016, 8.405, 7.969], [2.273, 7.023, 7.198], [2.165, 5.665, 6.3], [7.68, 6.773, 11.655], [5.89, 4.426, 8.664], [10.462, 2.546, 6.377], [2.137, 4.033, 8.37], [7.879, 7.685, 6.155], [3.598, 3.932, 11.881], [8.198, 4.75, 6.464], [9.816, 9.944, 7.468], [5.176, 10.099, 6.826], [4.969, 8.501, 7.048], [7.59, 0.715, 6.36], [5.978, 2.069, 12.039], [7.244, 6.335, 10.129], [8.616, 7.689, 7.592], [4.756, 2.897, 11.359], [0.664, 3.843, 11.426], [9.695, 8.667, 10.982], [2.608, 6.528, 8.723], [7.87, 3.825, 10.426], [9.007, 10.452, 6.143], [11.015, 2.473, 17.228], [3.474, 4.885, 10.572], [7.785, 0.361, 10.091], [2.745, 0.234, 11.856], [3.49, 7.952, 6.604], [5.115, 7.682, 12.738], [9.199, 7.345, 11.756], [9.102, 1.2, 9.795], [5.165, 0.99, 12.948], [8.546, 9.016, 5.391], [9.773, 3.87, 12.284], [6.987, 0.029, 8.743], [0.841, 7.789, 7.247], [8.214, 6.169, 5.621], [1.482, 3.083, 6.017], [4.475, 7.334, 11.248], [4.29, 10.332, 12.217], [6.249, 7.796, 6.31], [5.566, 3.624, 7.265], [2.268, 5.169, 9.538], [6.698, 7.819, 12.381], [1.169, 0.34, 9.552], [2.477, 4.132, 6.785], [10.492, 2.224, 7.96], [7.159, 2.914, 12.803], [4.938, 9.834, 10.789], [2.697, 8.847, 10.025], [9.562, 3.07, 20.064], [5.664, 2.043, 7.578], [4.088, 3.887, 6.637], [4.992, 8.235, 8.637], [1.78, 9.962, 10.774], [6.736, 4.058, 6.217], [0.908, 5.157, 10.463], [9.41, 3.754, 6.034], [4.499, -0.368, 23.01], [2.379, -0.329, 20.611], [3.087, 4.889, 23.495], [4.027, 2.622, 18.839], [1.205, 8.358, 17.085], [9.707, 1.39, 24.975], [9.709, 8.386, 24.976], [7.472, 9.73, 19.708], [1.972, -0.361, 23.21], [7.223, 3.14, 23.21], [1.65, 8.39, 25.022], [4.346, 5.201, 15.059], [11.003, -0.362, 24.602], [10.396, -0.102, 16.268], [10.719, 4.91, 16.628], [3.088, 8.389, 23.495], [7.384, 6.942, 19.805], [9.708, 4.89, 24.977], [2.809, 8.344, 21.45], [4.294, 3.17, 20.701], [2.889, 1.693, 21.366], [8.613, 3.88, 17.203], [5.869, 4.454, 21.048], [1.417, 3.603, 19.495], [5.835, 6.518, 21.108], [6.789, 2.794, 16.948], [9.751, 6.633, 23.018], [4.458, 8.386, 24.968], [9.751, -0.366, 23.019], [1.649, 1.39, 25.023], [2.487, 6.602, 20.306], [6.954, 3.062, 18.908], [7.467, 3.116, 20.729], [7.224, -0.359, 23.21], [4.498, 3.136, 23.012], [1.97, 3.139, 23.207], [5.751, 6.639, 24.597], [3.047, 4.756, 21.354], [8.339, 8.39, 23.503], [3.086, 1.39, 23.494], [2.266, 6.517, 15.312], [6.897, 1.389, 25.023], [5.794, 1.832, 21.122], [9.397, 8.213, 18.64], [2.02, 0.361, 18.637], [5.75, -0.362, 24.595], [11.003, 3.138, 24.601], [5.982, -0.224, 21.001], [8.874, 8.382, 21.441], [1.972, 6.638, 23.209], [7.224, 6.64, 23.212], [0.853, 2.87, 21.232], [5.751, 3.138, 24.596], [6.898, 4.888, 25.024], [3.929, 9.345, 16.892], [4.058, 0.901, 17.905], [2.936, 1.26, 16.221], [8.338, 1.39, 23.502], [4.456, 1.387, 24.965], [4.458, 4.89, 24.967], [1.651, 4.888, 25.022], [11.003, 6.638, 24.601], [8.222, 1.234, 21.416], [9.386, 6.538, 20.691], [4.5, 6.634, 23.01], [8.146, 5.179, 14.932], [5.909, 8.424, 21.592], [9.748, 3.137, 23.019], [8.338, 4.89, 23.504], [6.897, 8.391, 25.023], [9.409, -0.288, 20.722], [11.23, 5.997, 20.874], [4.476, 6.5, 19.735], [8.589, 9.942, 14.117], [5.814, 1.108, 17.19], [11.012, -0.626, 18.122], [11.078, 0.968, 21.127], [2.803, 8.309, 19.059], [9.666, 5.584, 18.838], [0.931, 2.172, 14.399], [4.139, 7.931, 17.864], [8.679, -0.036, 15.701], [5.687, 4.064, 15.997], [7.751, 9.342, 16.835], [4.161, 4.394, 13.303], [1.732, 2.527, 15.84], [8.765, 5.608, 16.408], [2.005, 6.117, 18.198], [4.339, -0.104, 19.842], [4.387, 6.547, 16.827], [7.635, 8.229, 18.41], [9.61, 0.389, 18.782], [2.033, 3.593, 12.269], [7.51, 6.714, 17.212], [5.754, 8.456, 18.452], [11.151, 9.201, 20.028], [4.988, 6.736, 14.024], [9.902, 7.022, 15.97], [8.086, 1.626, 15.772], [2.725, 3.996, 15.731], [1.187, 6.588, 16.637], [10.332, 3.844, 18.476], [8.365, 4.966, 21.423]]}, "run_times": ["melt and quench of 2 cells with the learned potential PET-MAD, 64 runs (175 atoms): 2,414 to 6,155 s each on 4 vCPUs (AMD EPYC, Intel Xeon).", "r²SCAN relaxation, 128 runs (175 atoms): 132 to 1,248 s each on 16 vCPUs (AMD EPYC, Intel Xeon).", "HSE06 single point, 4 runs (175 atoms): 655 to 1,782 s each on 16 vCPUs (AMD EPYC, Intel Xeon)."]}